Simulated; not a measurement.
{"formula": "BaLaInO4", "space_group": "Pca2_1", "property": "relaxed structure and formation energy", "method": {"name": "r²SCAN", "program": "dft", "known_error": "On oxides and halides in our tests, it missed measured formation enthalpies by 0.07 eV per atom and volumes by 1% on average. Its competing phases and elements may have used any of our builds. Put on one zero, their energies agreed within 0.13 meV per atom in nine of ten, but about one magnetic run in fifty ended in another state."}, "notes": ["The hull is built from a list of measured and predicted phases of these elements, in the same method. Most of those were relaxed by a learned potential and then loosely by DFT, which in a few left the potential's cell as it was.", "A label such as O1 counts that element's sites, in the structure's order.", "The formation energy is relative to bcc Ba, double hcp La, tetragonal In and O₂ molecules.", "The relaxed crystal is itself among the listed phases, one from the Materials Project.", "The gap in r²SCAN is typically 20 to 30% too narrow, by our tests."], "caution": "Some of these results are doubtful; see the notes after them.", "structure": {"cell": {"a": 13.064, "b": 5.972, "c": 5.887}, "sites": [["Ba", "4a", 0.1461, 0.2316, 0], ["La", "4a", 0.1442, 0.6944, 0.4846], ["In", "4a", -0.0015, 0.2435, 0.4948], ["O", "4a", 0.0128, 0.4742, 0.7697], ["O", "4a", 0.0305, 0.9531, 0.6971], ["O", "4a", 0.164, 0.3048, 0.4589], ["O", "4a", 0.1759, 0.7519, 0.0818]], "relaxed_in": "r²SCAN", "before_relaxation": {"source": "a calculated one from the Materials Project", "space_group": "Pca2_1", "cell": {"a": 13.424, "b": 5.991, "c": 5.919}, "sites": [["Ba", "4a", 0.1458, 0.2334, 0], ["La", "4a", 0.1469, 0.6992, 0.4788], ["In", "4a", 0.0009, 0.2447, 0.4973], ["O", "4a", 0.0032, 0.4552, 0.7905], ["O", "4a", 0.031, 0.9405, 0.6906], ["O", "4a", 0.1644, 0.3066, 0.4762], ["O", "4a", 0.1779, 0.755, 0.0792]]}}, "values": {"formation_energy_eV_per_atom": -2.785, "energy_above_hull_meV_per_atom": 35, "cohesive_energy_eV_per_atom": 5.6, "band_gap_eV": 3.36, "gap_is_direct": true, "least_direct_gap_eV": 3.36, "density_g_per_cm3": 6.58, "volume_Å3_per_atom": 16.4, "magnetic_order": "none", "dimensions_of_bonding": 3, "is_polar": true, "nearest_neighbours_Å": {"In–O": 2.13, "La–O": 2.35, "Ba–O": 2.53}, "neighbours": {"Ba": "9 O at 2.53 to 3.22 Å", "La": "6 O at 2.35 to 2.74 Å [2 more O at 3.54 to 3.56 Å]", "In": "6 O at 2.13 to 2.34 Å [InO₆ octahedron, angles 83 to 101°]", "O1": "2 In at 2.13 and 2.15 Å (166° apart), 2 La at 2.61 and 2.74 Å and 1 Ba at 2.64 Å", "O2": "2 In at 2.14 and 2.15 Å (150° apart), 1 La at 2.48 Å and 2 Ba at 2.81 and 2.87 Å", "O3": "1 In at 2.20 Å, 1 La at 2.35 Å and 3 Ba (1 at 2.53, 1 at 2.75 and 1 at 3.22 Å)", "O4": "1 In at 2.34 Å, 2 La at 2.43 and 2.44 Å and 2 Ba at 2.93 and 3.17 Å"}, "shortest_distances_of_other_pairs_Å": {"La–In": 3.3, "Ba–In": 3.41, "Ba–La": 3.82}, "lowest_mixture_of_other_formulas": [{"formula": "BaLa2In2O7", "space_group": "P4_2/mnm", "share_of_atoms": 0.686, "formation_energy_eV_per_atom": -2.817, "structure_is_from": "the Materials Project"}, {"formula": "Ba3LaInO6", "space_group": "R-3c", "share_of_atoms": 0.314, "formation_energy_eV_per_atom": -2.82, "structure_is_by_analogy": true}], "energy_above_that_mixture_meV_per_atom": 33}, "notes_on_the_results": {"notes": ["DFT reaches this structure both by itself and after a learned potential has taken the relaxation's first steps. No distortion of lower symmetry was looked for, except any that an order of spins or orbitals brings, so the crystal may be unstable against one.", "Through its 9 O, Ba shares faces with 2 La and 4 In, edges with 2 Ba and 2 La, and corners with 8 Ba, 3 La and 1 In. Through its 6 O, La shares faces with 2 Ba and 1 In, edges with 2 Ba and 2 In, and corners with 3 Ba, 4 La (La–O–La 112 to 167°) and 2 In. Through its 6 O, In shares faces with 4 Ba and 1 La, edges with 2 La, and corners with 1 Ba, 2 La and 4 In (In–O–In 150 to 166°).", "The crystal lies 35 meV per atom above another structure of this formula, one built by analogy with a form of BaNdInO₄, in space group P2_1/c. That structure has a formation energy of −2.820 eV per atom and 16.3 Å³ per atom, and is listed with 28 atoms in its primitive cell. On its own mesh of k-points, that structure's gap is 3.4 eV in r²SCAN.", "No moments survive from a start with parallel spins.", "The band gap is direct, at Γ."]}, "run_times": {"relaxation_and_ground_state": ["The learned potential PET-MAD, first guess at the structure, which DFT may not use (28 atoms): 15 s on 4 vCPUs (Intel Xeon).", "r²SCAN single point, 3 runs (28 atoms): from 36 s (18 k-points, spin-polarised) to 50 s (100 k-points) on 4 vCPUs (Intel Xeon 6975P-C), summing to 2.2 min.", "r²SCAN relaxation, 2 runs (28 atoms, 6 steps): 40 s (18 k-points) and 86 s (24 k-points) on 4 vCPUs (Intel Xeon).", "r²SCAN single point with band energies (28 atoms, 24 k-points, bands at 56 k-points): 21 s on 16 vCPUs (AMD EPYC).", "r²SCAN single point with band energies (28 atoms, 24 k-points, bands at 4 k-points): 39 s on 4 vCPUs (Intel Xeon Platinum 8488C).", "Together these used 26 vCPU-minutes."]}}